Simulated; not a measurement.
{"formula": "NiRu4Al5", "space_group": "P4/mmm", "property": "orbital make-up of the electronic states", "method": {"name": "r²SCAN, with Löwdin's projections of the states", "program": "our DFT code", "known_error": "In our tests on 61 crystals, our DFT code and VASP agreed within 0.05 eV on a centre and 1 point on a share nine times in ten, but another choice of orbitals often changes a share by 10 to 60% of itself, and typically moves a centre by 0.1 eV, or by 0.3 for an early metal's d and 0.7 for a metal's p."}, "notes": ["Our DFT code projects the states on free atoms' orbitals, made orthogonal by Löwdin's method, and our own script averages over energy, so counts and shares are approximate.", "A shell's centre is the mean energy of the middle 80% of its filled states, over all its element's atoms, and its marks are the means around their 10% and 90% points. Its count includes its share of the bonds, so a formally empty shell has one too.", "Energies are from the Fermi level, and states are counted down to −12 eV, or −17 for Al 3p. A shell may have gaps between its marks, so its centre is a mean and needn't be a level. Weight in a distant band can pull a mark far out, and the centre too.", "Densities of states are of both spins, and are converged to about 5%, except beside narrow peaks and in dips. Those at the Fermi level are averaged over about 0.1 eV, so beside a steep edge they take in its tail.", "The rest of the states lies in shells that aren't named, such as most elements' outer s, or in no orbital, as between the atoms. Most metals' empty p shells aren't projected on, so their neighbours' counts and shares take in part of that weight."], "structure": {"cell": {"a": 2.979, "c": 14.639}, "sites": [["Ni", "1a", 0, 0, 0], ["Ru", "2g", 0, 0, 0.1932], ["Ru", "2g", 0, 0, 0.3981], ["Al", "1d", 0.5, 0.5, 0.5], ["Al", "2h", 0.5, 0.5, 0.0973], ["Al", "2h", 0.5, 0.5, 0.2965]], "relaxed_in": "r²SCAN", "starting_structure": "a calculated one from the Alexandria database"}, "values": {"filled_shells": {"Ni 3d": {"electrons_per_atom": 8.9, "centre_eV": -2.1, "lower_mark_eV": -3.7, "upper_mark_eV": -1.0}, "Ru 4d": {"electrons_per_atom": 7.6, "centre_eV": -2.16, "lower_mark_eV": -4.9, "upper_mark_eV": -0.5}, "Al 3p": {"electrons_per_atom": 2.0, "centre_eV": -3.84, "lower_mark_eV": -7.3, "upper_mark_eV": -1.0}}, "states_at_the_fermi_level_per_eV_per_atom": 0.65, "mean_states_per_eV_per_atom_in_ranges_from_the_fermi_level": {"−1.5 to 0 eV": 1.11, "−0.3 to 0 eV": 0.72, "0 to 0.3 eV": 0.51, "0 to 1.5 eV": 0.28}, "shares_at_the_fermi_level_percent": {"Ru 4d": 76, "Al 3p": 12, "Ni 3d": 6, "the rest": 5}, "states_at_the_fermi_level_per_eV_per_atom_of_its_element": {"Ni 3d": 0.41, "Ru 4d": 1.24, "Al 3p": 0.16}}, "ground_state": {"method": "r²SCAN", "program": "our DFT code", "energy_above_hull_meV_per_atom": 31, "magnetic_order": "none"}, "notes_on_the_results": {"notes": ["Within 1.5 eV of the Fermi level the density of states, per eV and atom and averaged over about 0.1 eV, is highest (1.48) at −1.10 eV. It stays above half of that from −2.28 to −0.18 eV, which reaches beyond those 1.5 eV. Within 1.5 eV of the Fermi level it is lowest (0.19) at +1.00 eV."]}, "run_times": {"this_property": ["Our DFT code, r²SCAN single point with density of states (10 atoms, 432 k-points, 2,420-point k-mesh for the density of states): 11 s on 16 vCPUs (AMD EPYC)."]}}